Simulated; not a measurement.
{"formula": "CoCl2·6H2O", "space_group": "C2/m", "property": "refractive index and optical absorption", "method": {"name": "r²SCAN+U+rVV10 by independent particles, moved to HSE06's gap, without excitons, local fields, phonons or spin–orbit coupling", "program": "dft", "known_error": "We have no test on magnets, and in our tests on 54 other crystals with direct gaps over 1.2 eV, it missed the refractive index measured below the gap by 3% on average."}, "notes": ["In a magnet one shift for all transitions is crude, and those within an ion's own shell, which colour many such crystals, are missing.", "The onsets share the error of HSE06's gap. In our tests on 44 magnetic insulators of 3d metals, HSE06 missed the measured gap, mostly an edge of absorption, by 0.7 eV on average, and was usually too wide.", "The remaining notes are on the crystal's structure and ground state.", "In our tests on oxides, the gap in r²SCAN with a U missed measured ones by 0.5 eV on average, and was about as often too wide as too narrow.", "r²SCAN+U+rVV10 can choose the wrong magnetic order, or give one to a crystal that really has none."], "caution": "Some of these results are doubtful; see the notes after them.", "structure": {"cell": {"a": 10.326, "b": 6.977, "c": 6.429, "beta": 123.36}, "sites": [["Co", "2a", 0, 0, 0], ["O", "4i", 0.2885, 0, 0.7079], ["O", "8j", 0.0341, 0.2044, 0.2607], ["H", "4i", 0.1857, 0, 0.555], ["H", "4i", 0.274, 0, 0.8465], ["H", "8j", 0.0561, 0.2687, 0.7592], ["H", "8j", 0.1056, 0.3088, 0.2831], ["Cl", "4i", 0.2798, 0, 0.1808]], "relaxed_in": "r²SCAN+U+rVV10 (U = 2.3 eV on Co)", "starting_structure": "a calculated one from the Materials Project"}, "values": {"refractive_index_at_long_wavelengths": 1.58, "electronic_permittivity": 2.5, "refractive_index_at_589_nm": 1.6, "refractive_index_at_589_nm_by_polarisation": {"nearly perpendicular to the ab plane": 1.57, "along b": 1.58, "at 9° from a": 1.63}, "birefringence_at_long_wavelengths": 0.064, "birefringence_at_589_nm": 0.067, "abbe_number": 58, "onset_of_direct_absorption_at_1_per_μm_eV": 5.16, "onset_above_band_gap_eV": 0.19, "onset_of_direct_absorption_at_10_per_μm_eV": 7.15, "direct_absorption_at_589_nm_per_μm": 0, "efficiency_of_an_ideal_solar_cell_0.5_μm_thick_by_direct_absorption_percent": 0.0}, "measured": ["Measured: refractive index 1.576 (albrittonite, at 589 nm, greatest principal value).", "Measured: refractive index 1.55 (albrittonite, at 589 nm, middle principal value).", "Measured: refractive index 1.525 (albrittonite, at 589 nm, least principal value)."], "ground_state": {"method": "r²SCAN+U+rVV10", "program": "dft", "energy_above_hull_meV_per_atom": 0, "magnetic_order": "antiferromagnetic"}, "notes_on_the_results": {"notes": ["Every transition is moved up by 1.12 eV, which makes the least direct gap 4.97 eV, as in HSE06. That is also its band gap.", "The transition across r²SCAN+U+rVV10's least direct gap is forbidden or nearly so: its Kane energy 2|p|²/m is under 0.01 eV. The first transition at that point whose mean Kane energy is 1 eV or more lies 1.85 eV higher.", "Some polarisation reaches 1 per μm at 5.14 eV, but from 5.25 to 5.75 eV none does, and only at 6.08 eV do they all. The first polarisation lies along b and the last along b, 0° apart. In between, the strongest absorption falls back to 0.00 per μm, at 5.62 eV.", "Up to 12 eV, the mean ε₂, smoothed by 0.1 eV, has peaks of 1.5 at 7.9 eV and 3.1 at 11.1 eV.", "A weaker band lies below the main absorption, and the onset at 1 per μm may be either's."]}, "run_times": {"this_property": ["HSE06 single point with band energies (42 atoms, 18 k-points, bands at 4 k-points, spin-polarised): 37 s on 16 vCPUs (AMD EPYC).", "r²SCAN+U+rVV10 single point with independent-particle optics (42 atoms, 108 k-points, 187 bands, k·p interpolation between the k-points, spin-polarised): 83 s on 16 vCPUs (AMD EPYC).", "r²SCAN+U+rVV10 single point with independent-particle optics (42 atoms, 108 k-points, 1 k-point for the optics, 72 empty bands, spin-polarised): 49 s on 16 vCPUs (AMD EPYC).", "Together these used 45 vCPU-minutes."]}}